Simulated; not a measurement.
{"formula": "C14H8CuF4N4O4", "space_group": "P-1", "property": "band gap and magnetic moments under pressure", "method": {"name": "r²SCAN+rVV10, from cells of slightly less and more volume with the shape and atoms relaxed, at 0 K", "program": "dft", "known_error": "In our tests of r²SCAN on nine mostly stiff crystals without moments, the gap's dE/d ln V was on average 1.0 eV from the measured one and its dE/dP 7 meV per GPa, though a soft crystal's error per GPa can be many times that, and those tests say nothing of a magnet's slopes."}, "notes": ["Its molecules, chains or layers are only weakly bound to one another, so the modulus, and any slope per GPa, is rough.", "The remaining notes are on the crystal's structure and ground state.", "r²SCAN binds monovalent Cu in oxides too weakly against divalent Cu and the metal, by about 0.1 eV for each Cu atom in our test against measurement. So it makes Cu₂O unstable against CuO and Cu, though the real one is stable.", "Without a U, the gap in r²SCAN+rVV10 of a compound with moments on an open d shell can be several times too narrow.", "r²SCAN+rVV10 can choose the wrong magnetic order, or give one to a crystal that really has none."], "caution": "Some of these results are doubtful; see the notes after them.", "structure": {"cell": {"a": 7.016, "b": 7.125, "c": 7.538, "alpha": 85.08, "beta": 77.52, "gamma": 78.66}, "sites": [["Cu", "1a", 0, 0, 0], ["C", "2i", -0.0031, 0.2036, 0.6477], ["C", "2i", 0.1757, 0.2901, 0.0348], ["C", "2i", 0.2766, 0.8285, 0.434], ["C", "2i", 0.2784, 0.9043, 0.2614], ["C", "2i", 0.3399, 0.4022, 0.0157], ["C", "2i", 0.4256, 0.4798, 0.8494], ["C", "2i", 0.4175, 0.4248, 0.1655], ["O", "2i", 0.0201, 0.3347, 0.1482], ["O", "2i", 0.216, 0.1488, 0.9318], ["N", "2i", 0.1021, 0.7611, 0.4883], ["N", "2i", 0.106, 0.8839, 0.2115], ["H", "2i", 0.0511, 0.7051, 0.6159], ["H", "2i", 0.1396, 0.2404, 0.6425], ["H", "2i", 0.3837, 0.8134, 0.5195], ["H", "2i", 0.3923, 0.9667, 0.1703], ["F", "2i", 0.3584, 0.4636, 0.6997], ["F", "2i", 0.3422, 0.3502, 0.3295]], "relaxed_in": "r²SCAN+rVV10", "starting_structure": "a measured one from the Crystallography Open Database"}, "values": {"gap_slope_with_pressure_meV_per_GPa": 18.8, "gap_slope_with_log_volume_eV": -0.26, "least_direct_gap_slope_with_log_volume_eV": 1.57, "log_moment_slope_with_log_volume": null, "hydrostatic_bulk_modulus_GPa": 13.6}, "ground_state": {"method": "r²SCAN+rVV10", "program": "dft", "energy_above_hull_meV_per_atom": 275, "band_gap_eV": 1.85, "magnetic_order": "ferromagnetic", "kind_of_order_is_decided_in_this_method": false}, "notes_on_the_results": {"notes": ["With 2% less and more volume (steps of 0.02 in ln V), and the shape and atoms relaxed, in the same magnetic order, the pressure changes by +0.29 and −0.26 GPa, which is a bulk modulus of 13.6 GPa. Each 1% of volume changes a by 0.06%, b by 0.42% and c by 0.43%, and the angles too.", "The r²SCAN+rVV10 gap changes by +5 meV when squeezed and by −5 meV when stretched, so dE/d ln V is −0.26 eV and dE/dP is 18.8 meV per GPa.", "The least direct gap changes by −33 meV when squeezed and by +30 meV when stretched, so its dE/d ln V is 1.57 eV and its dE/dP is −114.8 meV per GPa.", "The moments are too weak for a slope, at 0.033 μB per atom. From the squeezed cell to the stretched one, the integral of the spin density's size is 0.033, 0.033 and 0.033 μB per atom.", "A slope of under 1 eV in the volume is within the method's error, so even its sign is unsure.", "The remaining notes are on the crystal's structure and ground state.", "Its volume ends 7% smaller than in the measured structure from which it began. The calculation leaves out thermal and zero-point expansion.", "The magnetic order is undecided, since the lowest states are too close to rank with confidence. The spins lie 7.0 Å or more apart and hardly couple, so they would be paramagnetic at all but the lowest temperatures."]}, "run_times": {"this_property": ["r²SCAN+rVV10 relaxation in a fixed cell, 11 runs (35 atoms, 120 k-points, spin-polarised): from 36 s (1 step) to 2.1 min (9 steps) on 16 vCPUs (AMD EPYC), summing to 16 min.", "r²SCAN+rVV10 single point with band energies, 3 runs (35 atoms, 120 k-points, spin-polarised): from 37 s (bands at 71 k-points) to 45 s (bands at 80 k-points) on 16 vCPUs (AMD EPYC), summing to 2.0 min.", "Together these used 4.9 vCPU-hours."]}}